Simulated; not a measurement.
{"formula": "BaU2Te5", "space_group": "I4/mcm", "property": "magnetic ground state among collinear orders", "method": {"name": "r²SCAN+rVV10", "program": "dft", "known_error": "On compounds of Ce, Yb and the actinides in our tests, it told rightly whether a magnet has a net moment or is an antiferromagnet in 29 of 41, and gave moments to 30 of 43 that have no magnetic order. Its competing phases and elements may have used any of our builds. Put on one zero, their energies agreed within 0.13 meV per atom in nine of ten, but about one magnetic run in fifty ended in another state."}, "notes": ["The moments are spins alone, and a site's is that within a sphere whose radius is about 0.4 of its atom's shortest bond.", "The values with spin–orbit coupling rest on a further run, with no atom moved and the spins started along c. All the others leave it out. A small change in an actinide's spin doesn't show that the coupling matters little.", "A partly filled 5f shell has several states in r²SCAN, and a calculation can end in one that is up to 0.1 eV per atom above the lowest, with another gap and another ranking of the magnetic orders.", "The moments on uranium are the spins alone, without the orbital moment, which opposes the spin and is usually as large or larger. The real moments on uranium, and their order, may be quite different, or they may vanish.", "The ground state's two gaps alone don't show whether spin–orbit coupling has inverted the bands."], "caution": "Some of these results are doubtful; see the notes after them.", "values": {"magnetic_order": "antiferromagnetic", "kind_of_order_is_decided_in_this_method": false, "net_moment_μB_per_formula_unit": 0.0, "site_moments_μB": {"U": [2.15, -2.15]}, "with_spin_orbit": {"sizes_of_spin_moments_μB": {"U": 2.02}}, "without_it_on_the_same_k_points": {"sizes_of_spin_moments_μB": {"U": 2.15}}}, "structure": {"cell": {"a": 8.405, "c": 14.757}, "sites": [["Ba", "4a", 0, 0, 0.25], ["U", "8h", 0.1547, 0.6547, 0], ["Te", "4c", 0, 0, 0], ["Te", "16l", 0.1482, 0.6482, 0.3641]], "relaxed_in": "r²SCAN+rVV10", "starting_structure": "a calculated one from the Materials Project"}, "ground_state": {"method": "r²SCAN+rVV10", "program": "dft", "energy_above_hull_meV_per_atom": 19}, "notes_on_the_results": {"notes": ["The lowest orders lie so close that the rougher and the final runs rank them differently, so the kind of order isn't decided.", "By their coarse meshes of k-points, the list's energies can be several meV off.", "Spins are parallel out to 3.68 Å, and opposed in all of the U–U pairs at 4.50 Å and in none at 6.36 Å. The spins form (101) layers 1.4 to 2.3 Å apart, two up and two down. The pairs that Te bridges at over 140° are U–Te–U at 6.36 Å (180°), all parallel.", "No state is clearly lower than this one, of those found from 11 collinear starts. The list's distances and energies, per U, are from rougher runs with fewer k-points, on the structure relaxed from parallel spins. With the two compared states relaxed and with the full k-points, this state lies 1.5 meV per U below parallel spins. The list leaves out further states, from +5.6 up.", "In r²SCAN+rVV10, a gap as narrow as this crystal's is often half the real one, or less."]}}